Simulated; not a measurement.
{"conductor": "Hf (hcp)", "boundary": "(11-21)[1-100] symmetric tilt boundary", "disorientation_deg": 35, "series": ["The resistance of grain boundaries in Hf (hcp): symmetric tilt about [1-100]", "The resistance of grain boundaries in Hf (hcp): twins by 180° about the boundary's normal", "The resistance of the (11-21)[1-100] symmetric tilt boundary in hcp conductors"], "method": "Landauer transmission at zero bias between two semi-infinite perfect crystals, from plane-wave PAW DFT in our DFT code, in r²SCAN, PBEsol, LAK (the meta-GGA of Lebeda, Aschebrock and Kümmel) and PBEsol+SOC (with spin–orbit coupling), all on one structure. The junction's potential comes from a slab of 66 atoms, with about 15 Å or more of each crystal, k-points that span 38 Å or more, a Gaussian smearing of 0.1 eV and no search for lower electronic states. Each crystal's potential comes from a bulk run of its own. The plane waves fade out smoothly around 330 eV in r²SCAN, 300 eV in PBEsol, 570 eV in LAK and 300 eV in PBEsol+SOC. The conductance per area, G, is averaged over the electrons' energies at 300 K, with the atoms at rest, and is summed over 873 inequivalent k-points in r²SCAN, which the program refined. With G₁ and G₂ the perfect crystals' ballistic conductances, the specific resistance is 1/G − (1/G₁ + 1/G₂)/2, a formula that takes the arriving electrons' directions to be randomised. 1 fΩ m² is 10⁻¹⁵ Ω m². In r²SCAN, PBEsol, LAK and PBEsol+SOC we left out the program's second self-consistent run, at 300 K and on refined k-points.", "structure_found_by": "The clean boundary is flat, ordered and at 0 K. 2,375 trials on interatomic potentials, ranked by the learned potential PET-MAD, proposed its forms. r²SCAN relaxed the best in a periodic bicrystal, whose boundaries are about 14 Å apart, and this is the lowest that ended soundly, or the simplest that ties with it. It was then set between two perfect crystals at r²SCAN's lattice, which were held at the offset of that bicrystal's grains, and r²SCAN relaxed the 20 Å between them again, in a slab with about 7 Å or more of each.", "tests": "On 15 ordered grain boundaries in 11 conductors, 25 Å of each crystal in the slab changed the resistance by at most 0.5%. Relaxing a region about 10 Å thicker around each of those boundaries changed its resistance by at most 2%. As a second code, SIESTA with TBtrans repeated 200 of our smaller ordered boundaries in PBEsol, on the same structures and by the same formula. Of those, 95 had a guest, and 183 were drawn at random. It gave no result on 2 more. Our DFT code's whole resistance differed from SIESTA's by a median 1.3%, and by at most 20%.", "lab_check": "This method missed its lab check. As a share of what measured polycrystals show for each boundary crossed, which is itself uncertain by up to twofold, the median resistance of clean coincidence boundaries was about 90% in Al, 20% in Cu and 20% in Ni. Against less certain measurements it was about 50% in Au and 80% in Mo. Aluminium's coherent twin resisted 9 times as much as in its one measurement, in each of two programs. Earlier studies by this method missed too, as real boundaries in bulk metals resisted more than the calculated ones.", "results": {"r²SCAN": {"specific_resistance_fOhm_m2": 1.67, "conductance_per_fOhm_m2": 0.278, "perfect_crystal's_ballistic_conductance_per_fOhm_m2": 0.518, "percent_of_channels_reflected": 46.3, "program's_estimate_of_the_k_sum's_error_in_the_conductance_percent": 0.9}, "PBEsol": {"specific_resistance_fOhm_m2": 1.55, "conductance_per_fOhm_m2": 0.2909, "perfect_crystal's_ballistic_conductance_per_fOhm_m2": 0.53, "percent_of_channels_reflected": 45.1, "program's_estimate_of_the_k_sum's_error_in_the_conductance_percent": 0.7}, "LAK": {"specific_resistance_fOhm_m2": 1.81, "conductance_per_fOhm_m2": 0.2646, "perfect_crystal's_ballistic_conductance_per_fOhm_m2": 0.509, "percent_of_channels_reflected": 48.0, "program's_estimate_of_the_k_sum's_error_in_the_conductance_percent": 1.0}, "PBEsol+SOC": {"specific_resistance_fOhm_m2": 1.53, "conductance_per_fOhm_m2": 0.2872, "perfect_crystal's_ballistic_conductance_per_fOhm_m2": 0.513, "percent_of_channels_reflected": 44.0, "program's_estimate_of_the_k_sum's_error_in_the_conductance_percent": 0.7}}, "range_across_methods_as_percent_of_their_mean": 17.1, "resistivity_that_one_such_boundary_across_a_line_every_10_nm_would_add_uOhm_cm": {"r²SCAN": 16.7, "PBEsol": 15.5, "LAK": 18.1, "PBEsol+SOC": 15.3}, "copper_calculated_likewise": {"boundary": "Σ5 (210)[001] symmetric tilt boundary", "specific_resistance_fOhm_m2": {"r²SCAN": 0.142, "PBEsol": 0.14, "LAK": 0.146}, "this_boundary's_over_that": {"r²SCAN": 12, "PBEsol": 11, "LAK": 12}}, "the_boundary": {"about": "In r²SCAN, for the clean boundary in the periodic bicrystal. A bond joins atoms within 3.84 Å. An atom is disturbed if its neighbours lie, as a root mean square, over a tenth of the shortest bond from their places in either grain.", "lattice_constants_A": [3.198, 3.198, 5.047], "energy_J_m2": 0.418, "excess_volume_A3_per_A2": -0.04, "repeat's_area_A2": 29.3, "the_boundary's_plane_is": "a glide plane", "disturbed_atoms_per_nm2": 13.6, "net_bonds_missing_per_nm2": -3.4, "shortest_distances_A": {"bicrystal": {"Hf–Hf": 2.97}, "bulk": {"Hf–Hf": 3.13}}}, "its_electrons": {"method": "r²SCAN", "percent_reflected_at_0.15_eV_below_the_Fermi_level_at_it_and_0.15_eV_above": [43, 46, 50]}, "structure": {"repeat_in_the_plane_A": [[5.54, 0.0, 0.0], [2.77, 5.2938, 0.0]], "lower_crystal": {"fills_the_heights_below_A": 3.793, "vectors_A": [[5.54, 0.0, 0.0], [-2.77, 5.2938, 0.0], [-2.77, 0.4831, 1.5245]], "atoms_A": [["Hf", 3.924, 0.121, 7.224], ["Hf", 5.771, 2.526, 6.461]]}, "atoms_between_A": [["Hf", 6.688, 4.446, 4.171], ["Hf", 3.002, 2.046, 4.937], ["Hf", 3.922, 4.926, 5.706], ["Hf", 5.78, 2.527, 6.464], ["Hf", 3.925, 0.125, 7.219], ["Hf", 2.998, 3.012, 8.002], ["Hf", 1.161, 0.603, 8.753], ["Hf", 5.755, 3.497, 9.496], ["Hf", 3.96, 1.046, 10.264], ["Hf", 3.034, 3.946, 11.03], ["Hf", 1.146, 1.612, 11.73], ["Hf", 5.644, 4.603, 12.613], ["Hf", 4.2, 2.127, 13.382], ["Hf", 2.815, 4.774, 13.988], ["Hf", 1.489, 1.957, 14.758], ["Hf", 5.301, 4.259, 15.64], ["Hf", 4.419, 1.299, 16.341], ["Hf", 2.575, 3.693, 17.106], ["Hf", 1.6, 0.85, 17.874], ["Hf", 5.316, 3.25, 18.617], ["Hf", 4.383, 0.365, 19.368], ["Hf", 2.54, 2.772, 20.151], ["Hf", 4.395, 5.174, 20.906], ["Hf", 5.307, 2.279, 21.664], ["Hf", 7.157, 4.692, 22.433], ["Hf", 2.533, 1.799, 23.199]], "upper_crystal": {"fills_the_heights_above_A": 23.577, "vectors_A": [[-5.54, 0.0, 0.0], [2.77, -5.2938, 0.0], [2.77, -0.4831, 1.5245]], "atoms_A": [["Hf", 4.386, 5.173, 20.909], ["Hf", 2.539, 2.768, 20.147]]}}, "run_times": ["r²SCAN relaxation between two leads, in our DFT code (44 atoms): 124 s on 16 vCPUs (AMD EPYC).", "r²SCAN transmission in our DFT code (66 atoms): 1,534 s on 16 vCPUs (Intel Xeon 6975P-C).", "PBEsol transmission in our DFT code (66 atoms): 1,491 s on 16 vCPUs (AMD EPYC).", "LAK transmission in our DFT code (66 atoms): 4,149 s on 16 vCPUs (Intel Xeon Platinum 8488C).", "PBEsol+SOC transmission in our DFT code (66 atoms): 269 s on one H100."]}